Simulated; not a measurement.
{"material": "amorphous SiO₂/largely crystalline HfO₂ with an oxide layer of Ba", "family": "dipole layers between amorphous silica and largely crystalline hafnia", "design": {"dopant": "Ba", "codopant": null, "share": 50}, "added_cations_1e14_per_cm2": {"Ba": 7.26}, "method": "Learned potentials made this structure. NEP89 quenched the two films, and PET-MAD relaxed them, and then, with every mass set to 25 u, melted the middle of the stack at 5000 K, held it at 3200 K for 4.5 ps, cooled it to 1400 K in 9 ps and then to 100 K, and relaxed it. r²SCAN at 500 eV (PAW, Γ point, dipole correction) then relaxed it for up to 12 steps, towards 0.12 eV/Å. Atoms tagged 0 stayed where the potentials put them, and those tagged 2 moved as one body. The undoped stacks' and crystalline oxides' values were calculated beforehand in the DFT code, with the same PAW files. A threshold shift is the vacuum step of a blank, which is the same stack with a layer of HfO₂, less this stack's.", "check_against_measurements": "This method missed its check: for six elements, differences between mean shifts were 0.32 V off, where 0.25 was allowed and predicting no change gives 0.44. That supports a large change's direction, and not its size. The other quantities are unchecked. No measured shift was compared for Ba.", "limits": "There is no silicon channel, gate metal or fixed charge, and the layer was put at the interface by hand. The potentials have no explicit long-range electrostatics. PET-MAD's energies favour large dipoles more than r²SCAN's do, so it probably exaggerates differences between layers. The slab's free faces can set its gap. The melt's height is fixed by an assumed volume for each oxide, which the added thickness mostly repeats.", "note": "This is one small glass. Its step scatters from glass to glass by 0.6 to 1.2 V, depending on the layer, so only the mean of many is a prediction. A state's shares are as the DFT code divides it among the atoms, and another division would give other shares.", "zero_of_the_shifts": "The blank only adds HfO₂ to HfO₂, which should shift nothing, yet its vacuum step lies 0.26 ± 0.05 V from that of the stack with no layer, for an unknown cause. So the zero of these shifts is unsure by about that much, and those from the blank were mostly more negative than the measured ones.", "threshold_shift_of_all_cells_V": {"mean": -1.329, "standard_error": 0.079, "cells": 126, "mean_from_the_stack_with_no_layer": -1.066}, "r2SCAN": {"vacuum_step_hafnia_less_silica_eV": -1.688, "slab_gap_eV": 3.615, "highest_filled_state_shares": {"O": 0.94, "Si": 0.05, "Hf": 0.0, "Ba": 0.01}, "lowest_empty_state_shares": {"O": 0.51, "Si": 0.02, "Hf": 0.08, "Ba": 0.38}, "threshold_shift_V": 0.633, "largest_force_left_eV_per_angstrom": 0.052, "dopants": {"Ba": {"effective_coordination_number": 5.46, "oxygen_bond_angstrom": 2.65, "share_of_its_oxygens_on_Si": 0.52, "share_of_its_oxygens_on_Hf": 0.55}}, "Si_O_Si_bridges": 42, "oxygens_on_one_Si": 11, "O_O_bonds": 0}, "structure_from_the_learned_potentials": {"cell_angstrom": [10.5, 10.5, 30.0], "elements": "O Si O O O Si Si Si Si O O Si O O Si O O Si O O O Si O O O O O Si Si Si O O O O O Si O Si O Si O O O Si Si O O O Si Si O O Si O Si O O O O O O Si O O Si O O O O O O Si Hf O O Hf O Hf O Hf O O Hf O Hf O O O O O Hf Hf Hf O O Hf O O O Hf O Hf O Hf O O O O Hf Hf Hf Hf O Hf O O O Hf O O O O O Hf O Hf O O O O Hf O O O O Hf O O O O O Hf O O Ba O Ba Ba O Ba Ba O O O O O Ba Ba Ba O", "tags": "0001011010000111101011011110001101000101110000011001111010000110010101112222112111222211111122212211222211112211122221122121221111122111212222111111111111111111", "positions_angstrom": [[9.705, 2.914, 5.458], [5.353, 4.503, 6.868], [2.316, 9.972, 5.982], [6.012, 3.838, 10.826], [0.91, 6.389, 7.798], [6.244, 9.117, 14.627], [1.095, 4.322, 13.842], [0.956, 6.766, 6.199], [9.253, 9.819, 14.225], [6.154, 0.969, 8.064], [7.594, 1.298, 5.896], [10.492, 2.656, 8.608], [0.578, 3.699, 7.512], [5.182, 10.38, 10.552], [4.828, 2.729, 11.033], [1.547, 7.246, 10.141], [2.014, 10.034, 10.511], [9.18, 1.547, 6.234], [2.452, 3.712, 14.376], [6.654, 5.392, 6.489], [1.011, 4.102, 12.082], [9.193, 2.361, 13.941], [1.204, 1.643, 8.986], [10.363, 3.406, 14.437], [6.298, 7.516, 14.751], [3.514, 3.431, 11.629], [9.126, 5.149, 11.958], [7.882, 5.614, 7.494], [3.874, 9.891, 6.519], [2.011, 6.292, 8.984], [5.613, 9.716, 13.155], [5.548, 9.602, 16.035], [5.508, 2.968, 6.351], [7.676, 9.927, 14.669], [10.183, 0.298, 5.884], [0.75, 9.684, 6.448], [4.953, 0.424, 5.816], [7.055, 7.731, 9.394], [9.308, 1.839, 7.833], [2.512, 4.647, 11.321], [9.891, 10.47, 10.209], [2.953, 5.924, 12.156], [0.666, 5.363, 5.376], [6.073, 1.426, 6.498], [3.725, 6.947, 6.681], [9.153, 5.271, 6.65], [5.13, 4.514, 8.489], [2.266, 4.826, 9.726], [9.799, 3.814, 11.49], [10.303, 4.247, 6.191], [4.221, 5.457, 6.224], [9.983, 3.421, 9.952], [0.941, 0.048, 9.489], [6.387, 6.356, 10.129], [6.319, 4.82, 9.581], [3.804, 10.355, 8.083], [9.299, 2.494, 12.316], [2.442, 7.147, 5.745], [4.506, 8.368, 6.444], [0.769, 9.697, 8.081], [0.193, 8.203, 5.982], [5.956, 0.271, 11.926], [0.765, 5.831, 14.232], [7.91, 7.113, 8.145], [4.909, 0.551, 9.033], [7.521, 0.324, 11.538], [7.689, 4.542, 8.716], [4.428, 1.997, 9.656], [3.37, 6.848, 8.277], [9.342, 9.435, 12.612], [8.153, 8.432, 10.475], [8.734, 9.831, 11.107], [0.903, 6.589, 24.186], [0.894, 2.587, 22.618], [0.902, 5.112, 22.802], [4.401, 1.335, 24.198], [9.644, 8.604, 20.771], [2.742, 10.362, 19.284], [2.652, 5.439, 24.618], [0.867, 2.261, 20.467], [4.509, 3.847, 18.984], [7.313, 8.782, 18.766], [6.15, 3.998, 23.092], [6.153, 0.187, 24.624], [0.899, 1.332, 24.198], [7.899, 10.366, 22.804], [6.156, 1.239, 20.808], [2.727, 3.733, 20.936], [2.736, 9.059, 20.942], [0.954, 3.67, 19.062], [6.216, 5.123, 19.149], [4.43, 2.467, 20.506], [7.901, 6.588, 24.189], [4.397, 7.836, 22.61], [0.901, 10.367, 22.796], [9.651, 4.809, 18.976], [2.649, 2.629, 24.572], [7.896, 2.588, 22.612], [4.424, 1.041, 18.829], [6.057, 10.338, 19.361], [6.153, 7.878, 24.566], [7.9, 1.337, 24.196], [4.402, 10.363, 22.809], [2.651, 3.997, 23.096], [9.585, 3.755, 20.912], [4.464, 8.97, 18.8], [2.674, 1.21, 20.774], [7.768, 3.697, 18.833], [6.15, 9.25, 23.094], [9.65, 9.253, 23.082], [5.198, 7.654, 17.122], [2.724, 5.011, 19.196], [3.683, 7.338, 16.076], [4.401, 6.583, 24.193], [2.644, 7.881, 24.563], [9.643, 2.633, 24.574], [7.896, 7.838, 22.603], [1.047, 7.771, 20.441], [4.401, 6.428, 18.781], [9.652, 5.443, 24.616], [4.4, 5.112, 22.803], [2.479, 4.978, 17.275], [9.651, 7.884, 24.553], [4.382, 7.628, 20.477], [4.397, 2.584, 22.613], [2.649, 9.249, 23.088], [1.296, 1.057, 18.613], [9.612, 1.255, 20.322], [0.594, 6.245, 19.267], [6.072, 9.049, 20.992], [7.756, 7.771, 20.463], [9.652, 0.189, 24.614], [6.151, 5.437, 24.617], [1.379, 8.852, 18.773], [10.036, 8.775, 15.122], [7.891, 2.372, 20.403], [2.646, 0.186, 24.617], [2.703, 6.515, 20.672], [7.9, 5.116, 22.801], [0.903, 7.838, 22.6], [6.148, 2.629, 24.567], [9.649, 4.0, 23.097], [7.434, 1.046, 18.552], [7.853, 2.813, 14.683], [1.371, 2.88, 16.661], [6.34, 5.946, 17.209], [6.32, 1.718, 16.371], [4.175, 5.559, 14.396], [9.74, 0.886, 14.418], [0.174, 7.227, 12.106], [3.818, 8.229, 10.663], [5.868, 8.65, 8.994], [9.82, 4.896, 17.045], [5.397, 1.762, 12.241], [6.082, 6.507, 20.665], [8.233, 6.176, 19.425], [9.603, 10.126, 18.229], [1.162, 7.061, 16.588], [8.339, 5.556, 15.195], [6.172, 3.774, 20.933]]}, "structure_after_r2SCAN": {"cell_angstrom": [10.5, 10.5, 30.0], "elements": "O Si O O O Si Si Si Si O O Si O O Si O O Si O O O Si O O O O O Si Si Si O O O O O Si O Si O Si O O O Si Si O O O Si Si O O Si O Si O O O O O O Si O O Si O O O O O O Si Hf O O Hf O Hf O Hf O O Hf O Hf O O O O O Hf Hf Hf O O Hf O O O Hf O Hf O Hf O O O O Hf Hf Hf Hf O Hf O O O Hf O O O O O Hf O Hf O O O O Hf O O O O Hf O O O O O Hf O O Ba O Ba Ba O Ba Ba O O O O O Ba Ba Ba O", "tags": "0001011010000111101011011110001101000101110000011001111010000110010101112222112111222211111122212211222211112211122221122121221111122111212222111111111111111111", "positions_angstrom": [[9.705, 2.914, 5.458], [5.353, 4.503, 6.868], [2.316, 9.972, 5.982], [5.957, 3.875, 10.831], [0.91, 6.389, 7.798], [6.406, 9.305, 14.587], [1.03, 4.532, 13.61], [0.956, 6.766, 6.199], [9.359, 9.975, 14.126], [6.154, 0.969, 8.064], [7.594, 1.298, 5.896], [10.492, 2.656, 8.608], [0.578, 3.699, 7.512], [5.17, 10.392, 10.545], [4.786, 2.744, 10.992], [1.558, 7.229, 10.152], [1.971, 10.028, 10.521], [9.18, 1.547, 6.234], [2.404, 3.956, 14.108], [6.654, 5.392, 6.489], [0.958, 4.268, 11.894], [9.232, 2.435, 13.75], [1.204, 1.643, 8.986], [10.358, 3.545, 14.173], [6.584, 7.704, 14.726], [3.428, 3.373, 11.557], [8.977, 5.099, 11.883], [7.882, 5.614, 7.494], [3.874, 9.891, 6.519], [2.011, 6.292, 8.984], [5.719, 9.791, 13.122], [5.656, 9.722, 15.964], [5.508, 2.968, 6.351], [7.803, 10.151, 14.602], [10.183, 0.298, 5.884], [0.75, 9.684, 6.448], [4.953, 0.424, 5.816], [7.035, 7.747, 9.375], [9.308, 1.839, 7.833], [2.529, 4.663, 11.224], [9.864, 10.523, 10.121], [3.105, 5.9, 12.032], [0.666, 5.363, 5.376], [6.073, 1.426, 6.498], [3.725, 6.947, 6.681], [9.153, 5.271, 6.65], [5.13, 4.514, 8.489], [2.283, 4.809, 9.635], [9.762, 3.841, 11.381], [10.303, 4.247, 6.191], [4.221, 5.457, 6.224], [9.956, 3.521, 9.846], [0.933, 0.059, 9.473], [6.418, 6.366, 10.145], [6.317, 4.834, 9.577], [3.804, 10.355, 8.083], [9.372, 2.455, 12.128], [2.442, 7.147, 5.745], [4.506, 8.368, 6.444], [0.769, 9.697, 8.081], [0.193, 8.203, 5.982], [5.966, 0.337, 11.882], [0.593, 6.023, 13.914], [7.91, 7.113, 8.145], [4.909, 0.551, 9.033], [7.507, 0.452, 11.424], [7.689, 4.542, 8.716], [4.426, 2.004, 9.618], [3.37, 6.848, 8.277], [9.34, 9.563, 12.528], [8.115, 8.506, 10.452], [8.704, 9.938, 11.033], [1.109, 6.433, 23.645], [1.1, 2.431, 22.077], [1.108, 4.956, 22.261], [4.607, 1.179, 23.657], [9.827, 8.445, 20.225], [2.932, 10.213, 18.77], [2.858, 5.282, 24.077], [1.062, 2.09, 19.94], [4.756, 3.636, 18.42], [7.433, 8.534, 18.175], [6.356, 3.842, 22.551], [6.359, 0.031, 24.083], [1.105, 1.176, 23.656], [8.105, 10.21, 22.262], [6.342, 1.058, 20.251], [2.968, 3.575, 20.398], [2.926, 8.906, 20.421], [1.173, 3.528, 18.564], [6.435, 4.977, 18.69], [4.636, 2.282, 19.977], [8.107, 6.432, 23.647], [4.603, 7.68, 22.069], [1.107, 10.211, 22.255], [9.864, 4.659, 18.484], [2.855, 2.473, 24.031], [8.102, 2.432, 22.071], [4.607, 0.89, 18.305], [6.238, 10.156, 18.763], [6.359, 7.722, 24.025], [8.106, 1.181, 23.655], [4.608, 10.207, 22.268], [2.857, 3.841, 22.555], [9.784, 3.578, 20.379], [4.607, 8.79, 18.322], [2.877, 1.045, 20.27], [7.954, 3.506, 18.292], [6.356, 9.094, 22.553], [9.856, 9.097, 22.541], [5.457, 7.532, 16.69], [2.964, 4.838, 18.678], [3.947, 7.247, 15.617], [4.607, 6.427, 23.652], [2.85, 7.725, 24.022], [9.849, 2.477, 24.033], [8.102, 7.682, 22.062], [1.234, 7.63, 19.912], [4.653, 6.24, 18.314], [9.858, 5.287, 24.075], [4.606, 4.956, 22.262], [2.736, 4.823, 16.769], [9.857, 7.728, 24.012], [4.572, 7.472, 19.973], [4.603, 2.428, 22.072], [2.855, 9.093, 22.547], [1.48, 0.911, 18.122], [9.815, 1.083, 19.824], [0.754, 6.116, 18.755], [6.289, 8.913, 20.435], [7.942, 7.618, 19.927], [9.858, 0.033, 24.073], [6.357, 5.281, 24.075], [1.579, 8.709, 18.255], [10.157, 8.953, 15.029], [8.093, 2.173, 19.879], [2.852, 0.03, 24.076], [2.886, 6.365, 20.118], [8.106, 4.96, 22.26], [1.109, 7.682, 22.058], [6.354, 2.473, 24.026], [9.855, 3.844, 22.556], [7.668, 0.874, 18.082], [7.859, 2.889, 14.405], [1.465, 2.712, 16.177], [6.487, 5.682, 16.689], [6.392, 2.092, 16.299], [4.459, 5.302, 14.149], [9.882, 1.031, 14.308], [-0.127, 7.274, 11.797], [3.798, 8.239, 10.717], [5.831, 8.642, 8.984], [10.05, 4.758, 16.58], [5.36, 1.802, 12.216], [6.287, 6.363, 20.198], [8.403, 5.995, 18.922], [9.78, 9.953, 17.664], [1.428, 6.992, 16.168], [8.448, 5.595, 14.852], [6.376, 3.613, 20.402]]}, "run_times": ["melt and quench of 2 cells with the learned potential PET-MAD, 64 runs (160 atoms): 2,282 to 7,462 s each on 4 vCPUs (AMD EPYC, Intel Xeon).", "r²SCAN relaxation, 126 runs (160 atoms): 100 to 864 s each on 16 vCPUs (AMD EPYC, Intel Xeon).", "HSE06 single point, 4 runs (160 atoms): 441 to 710 s each on 16 vCPUs (AMD EPYC, Intel Xeon)."]}